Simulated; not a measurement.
{"formula": "Bi3TiNbO9", "space_group": "P2_1", "property": "band gap", "method": {"name": "HSE06, without phonons or spin–orbit coupling, but for the values that name the coupling", "program": "dft", "known_error": "In our tests on 25 oxides of early transition metals to which it gave 2 to 4 eV, HSE06 missed the measured gap, mostly an edge of absorption, by 0.4 eV on average, and was usually too wide."}, "notes": ["HSE06's band edges were sought on its k-mesh, at points where the ground state's bands lie at or near their edges, and where its own levels pointed to a narrower gap. So a place that symmetry doesn't fix is usually taken from those bands, and is only rough.", "The change that spin–orbit coupling makes to the gap is from HSE06 made self-consistent with it.", "Coordinates of k are in the reciprocal axes of the conventional cell."], "structure": {"cell": {"a": 5.398, "b": 5.459, "c": 12.936, "beta": 101.56}, "sites": [["Bi", "2a", 0.0239, -0.0077, 0.1], ["Bi", "2a", 0.2587, 1, 0.4989], ["Bi", "2a", 0.43, 0.9779, 0.8978], ["Ti", "2a", 0.333, 0.5506, 0.6745], ["Nb", "2a", 0.1662, 0.5527, 0.3247], ["O", "2a", 0.0331, 0.5564, 0.1819], ["O", "2a", 0.0304, 0.7925, 0.6309], ["O", "2a", 0.0959, 0.2942, 0.6327], ["O", "2a", 0.2386, 0.7611, -0.0006], ["O", "2a", 0.2602, 0.2611, -0.0001], ["O", "2a", 0.3257, 0.5961, 0.4998], ["O", "2a", 0.3404, 0.5723, 0.8134], ["O", "2a", 0.3676, 0.8733, 0.33], ["O", "2a", 0.4708, 0.3715, 0.3302]], "relaxed_in": "r²SCAN", "starting_structure": "a calculated one from the Materials Project"}, "values": {"band_gap_eV": 3.92, "gap_type": "indirect", "valence_top_at": "near k = (0.24, 0, −0.16)", "conduction_bottom_at": "Γ", "least_direct_gap_eV": 4.08, "least_direct_gap_at": "near k = (0.09, 0, −0.19)", "band_gap_with_spin_orbit_eV": 3.55, "least_direct_gap_with_spin_orbit_eV": 3.71}, "measured": ["Measured on Bi3TiNbO9 (Cmc21): band gap 3.1 eV.", "Measured on Bi3TiNbO9 (Cmc21): band gap 3.1 eV (undoped)."], "ground_state": {"method": "r²SCAN", "program": "dft", "energy_above_hull_meV_per_atom": 0, "band_gap_eV": 2.94, "band_gap_with_spin_orbit_eV": 2.74, "magnetic_order": "none"}, "notes_on_the_results": {"notes": ["At their nearest, the two edges' k-points lie 0.28 Å⁻¹ apart."]}, "run_times": {"this_property": ["HSE06 single point with band energies, 2 runs (28 atoms): 50 s (12 k-points, bands at 3 k-points) and 2.9 min (30 k-points, bands at 9 k-points) on 16 vCPUs (AMD EPYC).", "HSE06+SOC single point with band energies (28 atoms, 12 k-points, bands at 3 k-points): 5.0 min on 32 vCPUs (AMD EPYC).", "Together these used 3.7 vCPU-hours."]}}